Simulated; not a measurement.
{"formula": "Y3Pd2Au", "space_group": "P4/mmm", "property": "electric field gradients and quadrupole couplings", "method": {"name": "r²SCAN", "program": "our DFT code", "known_error": "These runs use's own PAW data, which differ from the ground state's."}, "notes": ["The gradients are for atoms at rest. Vzz is the tensor's principal value of largest size. A coupling is the size of eQVzz/h, for the isotope's tabulated quadrupole moment Q (Stone, IAEA, INDC(NDS)-0833, 2021). A site's number counts its element's sites in the structure's order.", "Spin–orbit coupling is left out, which can move the gradients at and beside Au. In our tests it moved some heavy elements' by next to nothing, and Bi's in Bi₂Se₃ by over half."], "caution": "Some of these results are doubtful; see the notes after them.", "structure": {"cell": {"a": 3.523, "c": 10.623}, "sites": [["Y", "1a", 0, 0, 0], ["Y", "2g", 0, 0, 0.3276], ["Pd", "2h", 0.5, 0.5, 0.1633], ["Au", "1d", 0.5, 0.5, 0.5]], "relaxed_in": "r²SCAN", "starting_structure": "a calculated one from the Alexandria database"}, "values": {"sites": {"Y1": {"Vzz_1e21_V_per_m2": 0.82, "asymmetry": 0.0}, "Y2": {"Vzz_1e21_V_per_m2": -0.44, "asymmetry": 0.0}, "Pd": {"Vzz_1e21_V_per_m2": -0.6, "asymmetry": 0.0, "isotope": "105Pd", "quadrupole_coupling_size_MHz": 9.64, "highest_NQR_line_MHz": 2.89}, "Au": {"Vzz_1e21_V_per_m2": 0.43, "asymmetry": 0.0, "Vzz_axis": "along c", "isotope": "197Au", "quadrupole_coupling_size_MHz": 5.74, "highest_NQR_line_MHz": 2.87}}}, "ground_state": {"method": "r²SCAN", "program": "our DFT code", "energy_above_hull_meV_per_atom": 43, "magnetic_order": "none"}, "notes_on_the_results": {"notes": ["By Löwdin's projections in our DFT code, Au's d orbitals hold 9.60 electrons, and dxy + dx²−y² − (dxz + dyz)/2 − dz² is +0.01, with z along the axis of Vzz. These counts move charge from anions to cations, so they compare only between sites with like neighbours, and to about 0.03 electron. A positive imbalance makes Vzz more positive, but uneven p orbitals, which aren't counted, often outweigh it.", "The gradient at Pd is what is left of large parts that cancel. In our repeats of gradients over 0.3 × 10²¹ V/m² that passed our other checks, our DFT code's and VASP's sizes differed by over a quarter at 3 of 36 sites of Pd.", "The gradient at Au is less sure than the known error says. Those of linear gold(I) were 11 to 38% too small, and those of square-planar gold(III) up to 1.9 mm/s off, most of all where the measured one is near zero.", "At Y1, Y2 and Pd, a coarser mesh of k-points may change the gradient by up to a quarter, or by 0.04 × 10²¹ V/m² where it is small.", "The remaining notes are on the crystal's structure and ground state.", "Another structure of this formula, one built by analogy with a form of Dy₃NiPd₂, in space group P2_1/m, lies 43 meV per atom below the crystal."]}, "run_times": {"this_property": ["Our DFT code, r²SCAN single point with electric field gradients (6 atoms, 2,890 k-points): 88 s on 4 vCPUs (Intel Xeon).", "Our DFT code, r²SCAN single point with electric field gradients on a coarser k-mesh as a check (6 atoms, 1,352 k-points): 28 s on 4 vCPUs (Intel Xeon).", "Our DFT code, r²SCAN single point (6 atoms, 726 k-points): 22 s on 4 vCPUs (Intel Xeon).", "Together these used 9.2 vCPU-minutes."]}}